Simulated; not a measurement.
{"formula": "MgHg3Te4", "space_group": "P-43m", "property": "phonon spectrum", "method": {"name": "harmonic phonons by finite displacements in r²SCAN+rVV10", "program": "The DFT code for the forces and phonopy 4.13 for the interpolation, with our own scripts for the force constants and sums", "known_error": "In our tests of r²SCAN on insulators without moments, the highest optical frequency at Γ, without any longitudinal shift, was typically 1.3% from the measured one (91 crystals) and the entropy at 298 K 1.2% (62), with nine in ten within about 6 and 4%, but one soft polar mode was 30% too low."}, "notes": ["The force constants are from frozen waves at 4 distinct wavevectors, on a superlattice that is at least 13 Å across.", "The LO–TO splitting is from Born charges and ε∞ found by perturbation theory with r²SCAN.", "The optical frequencies at Γ are without the shift of the longitudinal modes.", "The sums over the modes are given whether or not the crystal survives to each temperature, and leave out anharmonicity and thermal expansion.", "An instability between the calculated wavevectors could be missed, as could a weak one to a uniform strain.", "The Debye temperature is that of a Debye spectrum with the same mean frequency, and can lie far from the usual one, which rests on the sound waves.", "The dispersion's lines are in the reciprocal axes of the conventional cell, and run from Γ up to the wave that doubles the primitive cell. A point with * is interpolated, which is least sure for the lowest branches, and can make a real mode imaginary. At ζ = 0 the longitudinal modes have their shift for that direction.", "The values leave out spin–orbit coupling.", "The remaining notes are on the crystal's structure and ground state.", "The ground state's two gaps alone don't show whether spin–orbit coupling has inverted the bands.", "With spin–orbit coupling a gap in r²SCAN+rVV10 is usually too narrow, unless the bands are inverted, so it needn't be nearer the real one than the gap without."], "caution": "The crystal's structure or ground state is in some doubt; see the notes after the results.", "structure": {"cell": {"a": 6.504}, "sites": [["Mg", "1a", 0, 0, 0], ["Hg", "3c", 0, 0.5, 0.5], ["Te", "4e", 0.2473, 0.2473, 0.2473]], "relaxed_in": "r²SCAN+rVV10", "starting_structure": "a calculated one, made by putting other elements into a structure from the Materials Project or the Crystallography Open Database and relaxing it with the learned potential PET-OMat"}, "values": {"has_imaginary_modes": false, "highest_frequency_cm-1": 258, "optical_frequencies_at_gamma_cm-1": [11, 11, 11, 27, 27, 27, 100, 100, 100, 120, 120, 120, 127, 129, 129, 133, 133, 133, 249, 249, 249], "highest_longitudinal_frequency_at_gamma_cm-1": 256, "frequencies_at_zone_boundary_cm-1": {"R": [15, 15, 15, 18, 18, 27, 27, 27, 78, 96, 96, 96, 119, 119, 119, 120, 120, 136, 136, 136, 136, 252, 252, 252], "M": [19, 22, 24, 24, 29, 35, 35, 47, 71, 91, 91, 96, 120, 121, 124, 124, 124, 125, 139, 139, 139, 245, 245, 254], "X": [20, 20, 21, 24, 24, 36, 42, 42, 59, 85, 100, 100, 120, 121, 121, 121, 131, 131, 133, 136, 142, 244, 244, 258]}, "dispersion_cm-1": {"(ζ, 0, 0)": {"ζ = 0": [0, 0, 0, 11, 11, 11, 27, 27, 29, 100, 100, 106, 120, 120, 127, 129, 129, 133, 133, 133, 133, 249, 249, 256], "ζ = 1/8*": [9, 9, 13, 13, 13, 17, 29, 29, 31, 100, 100, 104, 120, 120, 125, 126, 129, 132, 132, 134, 135, 249, 249, 257], "ζ = 1/4*": [16, 16, 17, 18, 18, 30, 34, 34, 40, 98, 100, 100, 120, 120, 123, 124, 131, 132, 132, 135, 139, 247, 247, 257], "ζ = 3/8*": [19, 19, 20, 22, 22, 35, 40, 40, 52, 90, 100, 100, 121, 121, 121, 122, 131, 131, 133, 136, 141, 245, 245, 258], "ζ = 1/2": [20, 20, 21, 24, 24, 36, 42, 42, 59, 85, 100, 100, 120, 121, 121, 121, 131, 131, 133, 136, 142, 244, 244, 258]}, "(ζ, ζ, 0)": {"ζ = 0": [0, 0, 0, 11, 11, 11, 27, 27, 29, 100, 100, 106, 120, 120, 127, 129, 129, 133, 133, 133, 133, 249, 249, 256], "ζ = 1/8*": [11, 14, 15, 15, 16, 24, 29, 31, 36, 99, 100, 103, 119, 120, 125, 126, 128, 132, 134, 134, 136, 248, 249, 256], "ζ = 1/4*": [18, 19, 19, 25, 25, 31, 34, 41, 52, 95, 96, 101, 118, 121, 124, 125, 126, 130, 134, 137, 140, 247, 247, 253], "ζ = 3/8*": [20, 21, 21, 27, 30, 33, 36, 47, 66, 91, 92, 99, 120, 122, 123, 124, 125, 127, 136, 138, 141, 246, 247, 252], "ζ = 1/2": [19, 22, 24, 24, 29, 35, 35, 47, 71, 91, 91, 96, 120, 121, 124, 124, 124, 125, 139, 139, 139, 245, 245, 254]}, "(ζ, ζ, ζ)": {"ζ = 0": [0, 0, 0, 11, 11, 11, 27, 27, 29, 100, 100, 106, 120, 120, 127, 129, 129, 133, 133, 133, 133, 249, 249, 256], "ζ = 1/8*": [13, 13, 16, 17, 17, 29, 30, 30, 41, 99, 99, 103, 119, 119, 124, 127, 127, 132, 135, 136, 136, 248, 248, 255], "ζ = 1/4*": [19, 19, 21, 23, 23, 33, 33, 39, 65, 95, 96, 96, 119, 119, 124, 124, 125, 128, 137, 139, 139, 248, 248, 253], "ζ = 3/8*": [18, 18, 19, 21, 21, 30, 30, 34, 76, 94, 95, 95, 120, 120, 121, 121, 122, 131, 137, 137, 137, 250, 250, 252], "ζ = 1/2": [15, 15, 15, 18, 18, 27, 27, 27, 78, 96, 96, 96, 119, 119, 119, 120, 120, 136, 136, 136, 136, 252, 252, 252]}}, "density_of_states": {"bin_width_cm-1": 20, "percent_of_modes": [8, 23, 4, 3, 11, 5, 31, 2, 0, 0, 0, 0, 12]}, "mean_frequency_cm-1": 103, "mean_frequency_by_element_cm-1": {"Mg": 226, "Hg": 58, "Te": 105}, "debye_temperature_of_the_mean_frequency_K": 197, "widest_gap_cm-1": 102, "branch_groups": [{"branches": 9, "range_cm-1": [0, 78], "kinetic_energy_percent": {"Hg": 67, "Te": 31}}, {"branches": 3, "range_cm-1": [85, 106], "kinetic_energy_percent": {"Te": 54, "Hg": 41}}, {"branches": 9, "range_cm-1": [118, 142], "kinetic_energy_percent": {"Te": 80, "Hg": 19}}, {"branches": 3, "range_cm-1": [244, 258], "kinetic_energy_percent": {"Mg": 87, "Te": 12}}], "zero_point_energy_meV_per_atom": 19.1, "vibrational_free_energy_meV_per_atom": {"50 K": 16, "100 K": 6, "200 K": -30, "298 K": -76, "600 K": -264, "1000 K": -572}, "vibrational_entropy_J_per_K_mol_atoms": {"50 K": 13.7, "100 K": 25.6, "200 K": 40.8, "298 K": 50.4, "600 K": 67.5, "1000 K": 80.2}, "isochoric_heat_capacity_J_per_K_mol_atoms": {"50 K": 13.9, "100 K": 20.1, "200 K": 23.4, "298 K": 24.2, "600 K": 24.8, "1000 K": 24.9}, "isochoric_specific_heat_at_298_K_J_per_g_K": 0.171, "mean_on_site_force_constant_N_per_m": {"Mg": 79, "Hg": 62, "Te": 101}, "rms_displacement_along_one_axis_at_298_K_Å": {"Mg": 0.156, "Hg": 0.206, "Te": 0.152}, "rms_displacement_along_one_axis_at_0_K_Å": {"Mg": 0.065, "Hg": 0.05, "Te": 0.044}}, "ground_state": {"method": "r²SCAN+rVV10", "program": "dft", "energy_above_hull_meV_per_atom": 13, "magnetic_order": "none"}, "notes_on_the_results": {"notes": ["The zone's boundary is listed only where a wave doubles the cell. The softest mode there has 71% of its kinetic energy on Hg and 29% on Te. Hg moves furthest.", "The remaining notes are on the crystal's structure and ground state.", "In r²SCAN+rVV10, a gap as narrow as this crystal's is often half the real one, or less."]}, "run_times": {"this_property": ["r²SCAN+rVV10 single point (8 atoms, 256 k-points): 19 s on 4 vCPUs (AMD EPYC).", "r²SCAN+rVV10 single point, 14 runs: from 18 s (8 atoms, 256 k-points) to 82 s (16 atoms, 128 k-points) on 16 vCPUs (AMD EPYC), summing to 11 min.", "r²SCAN DFPT permittivity and Born charges with their ground state (8 atoms, 128 k-points, further k-points of its own for the field's response): 3.0 min on 4 vCPUs (Intel Xeon Platinum 8488C).", "phonopy, phonon spectrum and thermal properties from given force constants (8 atoms): 2 s on 4 vCPUs (AMD EPYC).", "phonopy, phonon density of states from given force constants (8 atoms): 2 s on 4 vCPUs (AMD EPYC).", "phonopy, phonon dispersion from given force constants (8 atoms): 2 s on 4 vCPUs (AMD EPYC).", "Together these used 3.1 vCPU-hours."]}}